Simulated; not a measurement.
{"formula": "LiPF6", "space_group": "R-3", "property": "Seebeck coefficient against doping and temperature", "of": {"carriers": "holes"}, "method": {"name": "Boltzmann equation at a constant relaxation time, on HSE06's bands with spin–orbit coupling, as our own script fitted them to its levels and r²SCAN's", "program": "The DFT code and BoltzTraP2 26.3.1", "known_error": "In our only tests with gaps over 1 eV in r²SCAN, on three oxides and TiCoSb, whose gaps reach 2.2 eV, it fell short of all 14 measured coefficients, typically by a third."}, "notes": ["BoltzTraP2 interpolated the bands from 109 k-points that symmetry leaves distinct, and misses further points near the edges by about 1 meV.", "Each mass is that of one parabolic band with as many holes and the same conductivity or Seebeck coefficient.", "The values without an axis are for grains of all orientations side by side.", "While one sign of carrier conducts, the coefficient depends on how the relaxation time changes with energy, and not on its length. The second set of values has scattering in proportion to the density of states, which in doped crystals missed measurements by more, nearly always falling short, and sometimes had the wrong sign.", "Doping only moves the Fermi level in the static crystal's bands, which is crude at 10²¹ per cm³. Phonon drag and polarons are left out, and whether the crystal can be so doped or so heated isn't calculated.", "The remaining notes are on the crystal's structure and ground state.", "The gap of a halide in r²SCAN is typically 25 to 35% too narrow, by our tests."], "caution": "Some of these results are doubtful; see the notes after them.", "values": {"net_doping_per_cm3": [1e+18, 1e+19, 1e+20, 1e+21], "seebeck_coefficient_microvolt_per_K": {"300 K": [911, 713, 514, 315], "600 K": [942, 744, 545, 346], "900 K": [956, 758, 560, 360]}, "seebeck_coefficient_with_scattering_by_density_of_states_microvolt_per_K": {"300 K": [900, 702, 504, 306], "600 K": [962, 764, 565, 367], "900 K": [990, 793, 594, 396]}, "seebeck_coefficient_by_axis_microvolt_per_K": {"a": {"300 K": [916, 717, 519, 319], "600 K": [949, 750, 552, 353], "900 K": [964, 766, 568, 369]}, "c": {"300 K": [903, 705, 506, 308], "600 K": [928, 729, 531, 331], "900 K": [937, 739, 541, 341]}}, "conductivity_over_relaxation_time_1e18_per_ohm_m_s": {"300 K": [0.00097, 0.0097, 0.096, 0.95], "600 K": [0.0006, 0.006, 0.06, 0.59], "900 K": [0.00044, 0.0044, 0.044, 0.43]}, "conductivity_over_relaxation_time_by_axis_1e18_per_ohm_m_s": {"a": {"300 K": [0.00094, 0.0094, 0.094, 0.93], "600 K": [0.00061, 0.0061, 0.061, 0.6], "900 K": [0.00046, 0.0046, 0.046, 0.46]}, "c": {"300 K": [0.001, 0.01, 0.1, 0.99], "600 K": [0.00058, 0.0058, 0.058, 0.57], "900 K": [0.00039, 0.0039, 0.039, 0.39]}}, "fermi_level_below_the_valence_band_top_eV": {"300 K": [-0.23, -0.17, -0.11, -0.05], "600 K": [-0.5, -0.38, -0.26, -0.14], "900 K": [-0.78, -0.6, -0.42, -0.24]}, "conductivity_mass_in_electron_masses": {"300 K": [29, 29, 29, 30], "600 K": [47, 47, 47, 47], "900 K": [64, 64, 64, 65]}, "seebeck_mass_in_electron_masses": {"300 K": [25, 25, 25, 25], "600 K": [16, 16, 16, 16], "900 K": [12, 12, 12, 12]}, "highest_power_factor_over_relaxation_time_1e10_W_per_m_K2_s": {"300 K": 9.4, "600 K": 7.1, "900 K": 5.6}, "doping_at_that_power_factor_per_cm3": {"300 K": 1e+21, "600 K": 1e+21, "900 K": 1e+21}, "seebeck_coefficient_at_that_power_factor_microvolt_per_K": {"300 K": 315, "600 K": 346, "900 K": 360}, "gap_of_these_bands_eV": 10.78}, "structure": {"cell": {"a": 4.843, "c": 12.631}, "sites": [["Li", "3a", 0, 0, 0], ["P", "3b", 0, 0, 0.5], ["F", "18f", 0.0418, 0.4189, 0.2405]], "relaxed_in": "r²SCAN", "starting_structure": "a calculated one from the Materials Project"}, "ground_state": {"method": "r²SCAN", "program": "dft", "energy_above_hull_meV_per_atom": 0, "magnetic_order": "none"}, "notes_on_the_results": {"notes": ["The holes are so heavy that they may hop rather than move in bands, which the calculation assumes.", "The bands are r²SCAN's, corrected by a fit to HSE06's own levels at 62 k-points. Near the edges the fit misses a point that is left out of it by about 1 meV, on average.", "The bands have a gap of 10.78 eV, against a gap of 9.23 eV in r²SCAN with spin–orbit coupling.", "Within 0.3 eV of their top, the valence bands have maxima at Γ (one valley), at Γ (one valley, 0.03 eV lower) and at a point near k = (0.3, 0.29, 0.04) (2 valleys, 0.12 eV lower). Here k is in the reciprocal axes of the conventional cell. Valleys with a barrier of under 15 meV between them count as one.", "The highest power factor is sought among the dopings of 10¹⁷ to 10²¹ per cm³ that give the coefficient the carriers' own sign, and leave the Fermi level within 0.5 eV of the gap. At 300, 600 and 900 K it is still rising at one of those limits."]}, "run_times": {"this_property": ["r²SCAN+SOC single point with band energies, 2 runs (8 atoms, 5×5×5 k-mesh): 6 s (bands at 78 k-points) and 7 s (bands at 52 k-points) on 16 vCPUs (Intel Xeon).", "r²SCAN+SOC single point with band energies, 2 runs (8 atoms, 5×5×5 k-mesh): 14 s (bands at 3 k-points) and 19 s (bands at 14 k-points) on 4 vCPUs (Intel Xeon).", "Gaussian-process model of a hybrid's correction to the bands, 3 runs: 1 to 2 s each on 4 vCPUs (AMD EPYC), summing to 5 s.", "HSE06+SOC single point with band energies, 2 runs (8 atoms, 4×4×4 k-mesh, light settings): 77 s (bands at 20 k-points) and 83 s (bands at 28 k-points) on 16 vCPUs (Intel Xeon).", "BoltzTraP2, band interpolation and Boltzmann transport (8 atoms, 9 bands, 109 irreducible k-points): 12 s on 4 vCPUs (AMD EPYC).", "BoltzTraP2, band interpolation and search for valleys (8 atoms, 9 bands, 109 irreducible k-points): 5 s on 4 vCPUs (AMD EPYC).", "Together these used 50 vCPU-minutes."]}}